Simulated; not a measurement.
{"step": "CH2NH2* → CH2NH* + H*", "face": "MnP-type RhSi(011)", "about": "Part of a network of reactions for the thermal atomic layer deposition of RhSi on itself. The slab was cut from the crystal at rev-vdW-DF2's lattice (a = 5.570, b = 3.107, c = 6.393 Å), and is 7.0 Å thick, with its lowest 50% of atoms held and Si outermost. In rev-vdW-DF2 it had the lowest surface energy of 38 endings of 9 low-index faces that aren't polar, each in its smallest cell, at chemical potentials midway between those of the film's equilibria with its two neighbouring solids. In rev-vdW-DF2's tests of this slab with Cl, CO and an adatom, a finer k-mesh than the energies' moved an energy of adsorption by up to 0.02 eV (1.2%), and more held layers by 0.05 eV (3.8%), where the percentages are of those energies' mean size. The film is taken to be this form of the crystal, though it may grow in another, or be amorphous.", "method": "Plane-wave PAW DFT in our DFT code. rev-vdW-DF2 made the structures and vibrations, from starts that learned potentials proposed, and r²SCAN+rVV10, optB88-vdW and RPBE are single points on those structures. optB88-vdW is close kin to rev-vdW-DF2, so their agreement shows little, and RPBE has no dispersion, so it binds large fragments too weakly. A star marks what is adsorbed. Each fragment is alone in its cell on a clean face, where a film that grows is crowded and rough. Energies are electronic, with no zero-point energy unless they say so. The slab is Rh48Si48, with its lowest 48 atoms held, in a cell of 1.58 nm² by 22.5 Å, with a dipole correction. Its k-mesh is 2×2 shifted for structures and 2×2 shifted for energies, which are extrapolated from a Gaussian smearing of 0.2 eV. Each energy had a search for lower electronic states. rev-vdW-DF2's also tested for a magnet, and the other methods have spin only where it found one. Wavenumbers are with the slab held still, so by the reduced mass the stretch of a bond to one of its atoms is too low, by up to about half where that atom is much the lighter. Reactants and products are each at their lowest found, and apart, from runs that aren't among those timed here. Atoms count as bonded within 1.22 times the sum of their covalent radii plus 0.1 Å, and hollows of different stacking aren't told apart.", "search": "The learned potential PET-MAD began 18 scans and 40 guesses with the bonds half made, and refined the lowest, which it also tried at 24 other places. Another learned potential climbed from 32 copies of the lowest tops. DFT tried 4 of the lowest paths, and a lower one may exist. Moves between sites and conformers are taken to be faster than the step. One calculator jumped between all these structures, which is the likely cause of any warning on its trajectory's energy.", "known_errors": ["Against 15 barriers of small molecules on Ru, Rh, Ir and NiAl, derived from measurements (three are those of functionals that match molecular beams, one of them RPBE), the mean absolute error was 0.41 eV (46% of the mean size) in rev-vdW-DF2, 0.50 (55%) in r²SCAN+rVV10, 0.35 (39%) in optB88-vdW and 0.16 (18%) in RPBE. On average rev-vdW-DF2 put the 7 from the gas 0.56 eV (77%) too low, the 5 splittings on the surface 0.29 eV (31%) too low and the 3 recombinations 0.28 eV (22%) too high. In rev-vdW-DF2, 29 differences between them of over 0.2 eV (0.87 on average) were 58% off, and 86% had the right sign. So rev-vdW-DF2 missed our pass mark (0.2 eV and 25%, with differences under 50% off and 85% right in sign). RPBE met it. Trends between faces are barely tested. No measured case had a halogen, a precursor or a large ligand, or was on Mo or a silicide.", "A random 162 steps were searched again on PET-MAD alone, about three times as hard and from another seed. In rev-vdW-DF2 its top was over 0.1 eV lower (about 14% of a typical barrier) in 24, and that much higher in 11. Only 10 of the lower ones were converged saddles that lead to the products, and those were at most 0.5 eV lower.", "As a test of the program alone, VASP made r²SCAN+rVV10 single points on the same structures for 1099 steps of smaller fragments without spin. Its barriers differed from our DFT code's by a mean 0.004 eV (0.6% of their mean size), and by at most 0.03."], "outcome": "The top is a saddle that was converged on DFT's forces, with a negative curvature along its mode. DFT relaxations from its two sides gave the structures before and after it. Those could stop at 0.05 eV/Å, so either may be a shelf and no true minimum.", "top_above_the_reactants_eV": {"rev-vdW-DF2": 0.94, "r²SCAN+rVV10": 1.03, "optB88-vdW": 0.94, "RPBE": 0.93, "range": "0.10 eV, 10% of their mean size (0.09 eV without RPBE)"}, "reaction_energy_eV": {"rev-vdW-DF2": 0.2, "r²SCAN+rVV10": 0.19, "optB88-vdW": 0.14, "RPBE": 0.21, "range": "0.07 eV, 38% of their mean size (0.06 eV without RPBE)", "signs": "agree"}, "rates": {"about": "By transition-state theory, at kT/h over the highest in free energy of the top and the two sides, with no tunnelling, diffusion or count of equivalent paths. Where two fragments meet, a constant is per site, and is to be multiplied by both coverages. The adsorbate's atoms vibrate harmonically on a rigid slab, with imaginary modes and those under 50 cm⁻¹ raised to that, which understates the entropy of what is loosely bound.", "°C": [200, 300, 400], "forward": {"rev-vdW-DF2_zero_point_change_to_the_top_eV": -0.2, "rev-vdW-DF2_prefactor_over_the_top_at_300_°C_per_s": "3.7e+12", "log10_rate_constant_per_s": {"rev-vdW-DF2": [4.6, 6.1, 7.1], "r²SCAN+rVV10": [3.7, 5.3, 6.4], "optB88-vdW": [4.6, 6.0, 7.0], "RPBE": [4.7, 6.1, 7.1], "range": [1.0, 0.8, 0.7], "range_without_RPBE": [0.9, 0.8, 0.7]}}, "backward": {"rev-vdW-DF2_zero_point_change_to_the_top_eV": -0.07, "rev-vdW-DF2_prefactor_over_the_top_at_300_°C_per_s": "9.0e+12", "log10_rate_constant_per_s": {"rev-vdW-DF2": [5.7, 7.0, 7.9], "r²SCAN+rVV10": [4.7, 6.1, 7.2], "optB88-vdW": [5.0, 6.4, 7.4], "RPBE": [5.9, 7.2, 8.1], "range": [1.2, 1.1, 0.9], "range_without_RPBE": [1.0, 0.9, 0.7]}}}, "in_rev-vdW-DF2": {"apart": {"CH2NH2*": "C to 1 Si; N to 1 Rh", "CH2NH*": "C to 1 Si; N to 1 Rh and 1 Si", "H*": "H to 1 Si"}, "along_the_path": {"before": {"eV_against_the_top_on_the_structures_mesh": -0.86, "parting_N4–H5_Å": 1.03, "bonded": "C to 1 Si; N to 1 Si"}, "top": {"eV_against_the_top_on_the_structures_mesh": 0.0, "parting_N4–H5_Å": 1.44, "bonded": "C to 1 Si; N to 1 Si; H to 1 Rh"}, "after": {"eV_against_the_top_on_the_structures_mesh": -0.63, "parting_N4–H5_Å": 3.14, "bonded": "C to 1 Si; N to 1 Si; H to 2 Rh"}}, "at_the_top": {"bonds_to_the_slab_Å": {"C1–Si(s)": [1.99], "N4–Si(s)": [1.89], "H5–Rh(s)": [1.77]}, "own_bonds_Å": {"C1–H2": 1.1, "C1–H3": 1.1, "C1–N4": 1.49, "N4–H6": 1.03}, "bader_charge_e": -0.95, "bader_charges_e": {"C1": -0.27, "H2": 0.02, "H3": 0.03, "N4": -1.26, "H5": 0.16, "H6": 0.37}, "work_function_eV": {"clean": 4.84, "with_it": 4.45}, "d_band_centre_of_the_bonded_atoms_when_clean_eV": -2.06, "largest_move_of_a_slab_atom_Å": 0.29, "wavenumbers_cm-1": "1025i 142 252 335 450 516 621 696 927 998 1084 1137 1217 1252 1406 2938 2988 3363", "structure_Å": "C1 0.00 0.00 2.01; H2 0.41 -0.67 2.78; H3 -0.98 0.37 2.35; N4 0.96 1.11 1.76; H5 1.78 0.42 0.79; H6 1.46 1.42 2.61; Si(s) -0.29 -0.90 0.26; Si(s) 0.93 2.17 0.20; Rh(s) 1.64 0.14 -0.96"}}, "run_times": ["a search for a fragment's poses with the learned potential PET-MAD (102 atoms): 192 s on 16 vCPUs (AMD EPYC).", "a search for a step's saddles with the learned potential PET-MAD (102 atoms): 1,167 s on 16 vCPUs (AMD EPYC).", "rev-vdW-DF2 search for a saddle and its ends in our DFT code, with the learned potential PET-MAD choosing the steps, 2 runs (102 atoms): 1,150 to 1,471 s each on 16 vCPUs (AMD EPYC).", "rev-vdW-DF2 relaxation of a slab in our DFT code (96 atoms): 34 s on 16 vCPUs (AMD EPYC).", "rev-vdW-DF2 single point on a slab in our DFT code, with a search for lower electronic states, 3 runs (96 to 102 atoms): 20 to 434 s each on 16 vCPUs (AMD EPYC).", "r²SCAN+rVV10 single point on a slab in our DFT code, with a search for lower electronic states, 2 runs (96 to 102 atoms): 98 to 552 s each on 16 vCPUs (AMD EPYC, Intel Xeon).", "optB88-vdW single point on a slab in our DFT code, with a search for lower electronic states, 2 runs (96 to 102 atoms): 34 to 41 s each on 16 vCPUs (AMD EPYC).", "RPBE single point on a slab in our DFT code, with a search for lower electronic states, 2 runs (96 to 102 atoms): 19 to 36 s each on 16 vCPUs (AMD EPYC, Intel Xeon).", "searches for saddles and their ends with a learned potential, and not DFT (102 atoms): 7 s on one shared H100.", "rev-vdW-DF2 force constants of an adsorbate by finite differences in our DFT code (102 atoms): 1,018 s on 16 vCPUs (AMD EPYC)."]}